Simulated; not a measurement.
{"formula": "UO2", "space_group": "Fm-3m", "property": "the elastic constants, and the bulk, shear and Young's moduli, in a hybrid", "method": {"name": "small strains in a hybrid, starting from the crystal as relaxed in r²SCAN0", "program": "dft", "run_in": "r²SCAN0", "as_run": ["The DFT code strained the relaxed crystal in r²SCAN0. Its stresses aren't corrected for its coarse k-mesh, since we make no such correction for a magnetic insulator."], "in_general": "The crystal is strained slightly along each independent direction, in the hybrid that relaxed it and its own magnetic order. Each cell's atoms are relaxed on a coarse k-mesh, and r²SCAN's change of stress on a fine one corrects for that, except in a magnetic or correlated insulator, or where a strain nearly closes r²SCAN's gap. The moduli are Hill's means at 0 K. The DFT code relaxes the crystal and each strained cell's atoms, and gives the stresses. Our own scripts combine them and fit the constants."}, "notes": ["The DFT code strained the relaxed crystal in r²SCAN0. Its stresses aren't corrected for its coarse k-mesh, since we make no such correction for a magnetic insulator."], "values": {"bulk_modulus_in_GPa": 221, "shear_modulus_in_GPa": 96, "Young's_modulus_in_GPa": 251}, "structure": {"cell": {"a": 5.46}, "sites": [["U", "4a", 0, 0, 0], ["O", "8c", 0.25, 0.25, 0.25]], "relaxed_in": "r²SCAN0", "starting_structure": "a measured one from the Crystallography Open Database"}, "notes_on_the_results": {"notes": ["Elastic constants in GPa (atoms relaxed under strains of about 1%, averaged over magnetic domains): C₁₁ = 411, C₁₂ = 125, C₄₄ = 73.0.", "A polycrystal, by Hill's mean: bulk modulus 221 GPa, shear modulus 95.8 GPa, Young's modulus 251 GPa, Poisson's ratio 0.31."]}, "run_times": {"this_calculation": ["r²SCAN0 relaxation in a fixed cell for the elastic constants, 9 runs (6 atoms, 108 k-points, spin-polarised): from 4.3 min (1 step) to 8.5 min (3 steps) on 16 vCPUs (AMD EPYC), summing to 55 min."]}}